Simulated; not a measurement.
{"formula": "Ag2ZnIn2", "space_group": "C2/c", "property": "Bader charges", "method": {"name": "r²SCAN, with Bader's analysis of the density", "program": "our DFT code", "known_error": "In our tests on over 100 crystals, our DFT code's and VASP's mean charges of an element differed by 0.01 e in the median, and by about 0.3 e at most, in perchlorates, where our DFT code's match a calculation with all the electrons."}, "notes": ["A Bader charge is not an oxidation state: in a salt it's usually smaller, and in an alloy it also counts how the atoms share the space.", "Our own script averages the atoms' charges, and gives any maximum of the density on a bond between two like atoms of a non-metal or metalloid to those atoms.", "Electrons between the atoms, as in an electride, count as an atom's unless the density has a maximum there."], "caution": "The crystal's structure or ground state is in some doubt; see the notes after the results.", "values": {"mean_charges_e": {"Ag": -0.31, "Zn": 0.06, "In": 0.28}, "mean_basin_volumes_Å3": {"Ag": 19.7, "Zn": 16.1, "In": 21.6}}, "structure": {"cell": {"a": 9.884, "b": 5.572, "c": 7.391, "beta": 104.32}, "sites": [["Ag", "8f", 0.1198, 0.1273, 0.4729], ["Zn", "4e", 0, 0.7543, 0.25], ["In", "8f", 0.1582, 0.3716, 0.1382]], "relaxed_in": "r²SCAN", "starting_structure": "a calculated one from the Alexandria database"}, "ground_state": {"method": "r²SCAN", "program": "our DFT code", "energy_above_hull_meV_per_atom": 75, "magnetic_order": "none"}, "repeats": [{"of": "Bader's analysis", "report": ["The program critic2 divided VASP's r²SCAN density of our DFT code's structure among the atoms by Bader's method.", "Bader charges, in e, as each element's mean: Ag −0.31, Zn +0.07 and In +0.28."]}], "notes_on_the_results": {"notes": ["The remaining notes are on the crystal's structure and ground state.", "Started from a learned potential's guess instead, DFT relaxes the crystal into another form, with space group C2/c and 19.82 Å³ per atom, which is 8 meV per atom lower, and which the energy above the hull doesn't count."]}, "run_times": {"this_property": ["Our DFT code, r²SCAN single point with Bader charges (10 atoms, 486 k-points): 15 s on 16 vCPUs (AMD EPYC)."]}}